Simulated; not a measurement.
{"formula": "CrTaO4", "space_group": "Cmmm", "property": "magnetic ground state among collinear orders", "method": {"name": "r²SCAN+U (U = 1 eV on Cr)", "program": "dft", "known_error": "On oxides and halides with a U in our tests, it told rightly whether a magnet has a net moment or is an antiferromagnet in 158 of 184, missed measured ordered moments by 0.3 μB on average, and gave an order to 10 of 11 that really have none. Its competing phases and elements may have used any of our builds. Put on one zero, their energies agreed within 0.13 meV per atom in nine of ten, but about one magnetic run in fifty ended in another state."}, "notes": ["The moments are spins alone, and a site's is that within a sphere whose radius is about 0.4 of its atom's shortest bond.", "The values with spin–orbit coupling rest on a further run, with no atom moved and the spins started along c. All the others leave it out.", "In our tests on oxides, the gap in r²SCAN with a U missed measured ones by 0.5 eV on average, and was about as often too wide as too narrow."], "caution": "Some of these results are doubtful; see the notes after them.", "values": {"magnetic_order": "antiferromagnetic", "kind_of_order_is_decided_in_this_method": true, "net_moment_μB_per_formula_unit": 0.0, "site_moments_μB": {"Cr": [2.45, -2.45]}, "with_spin_orbit": {"sizes_of_spin_moments_μB": {"Cr": 2.45}}, "without_it_on_the_same_k_points": {"sizes_of_spin_moments_μB": {"Cr": 2.45}}, "list_of_orders": [{"order": "the ground state's order (spins opposed in none of the Cr–Cr pairs at 3.06 Å and half at 4.62 Å)", "energy_meV_per_magnetic_atom": -5.8}, {"order": "spins opposed in none of the Cr–Cr pairs at 3.06 Å and all at 4.62 Å", "energy_meV_per_magnetic_atom": -2.5}, {"order": "parallel spins", "energy_meV_per_magnetic_atom": 0}, {"order": "spins opposed in half of the Cr–Cr pairs at 3.06 Å and all at 4.62 Å", "energy_meV_per_magnetic_atom": 0.4}, {"order": "spins opposed in all of the Cr–Cr pairs at 3.06 Å and none at 4.62 Å", "energy_meV_per_magnetic_atom": 2.8}]}, "structure": {"cell": {"a": 6.471, "b": 6.583, "c": 3.06}, "sites": [["Cr", "2a", 0, 0, 0], ["Ta", "2c", 0.5, 0, 0.5], ["O", "4h", 0.1968, 0, 0.5], ["O", "4i", 0, 0.3051, 0]], "relaxed_in": "r²SCAN+U (U = 1 eV on Cr)", "starting_structure": "a calculated one from the Alexandria database"}, "ground_state": {"method": "r²SCAN+U", "program": "dft", "energy_above_hull_meV_per_atom": 24}, "notes_on_the_results": {"notes": ["By their coarse meshes of k-points, the list's energies can be several meV off.", "The crystal lies 24 meV per atom above another structure of this formula, one from the Materials Project in space group I4_1md.", "Spins are parallel out to 3.06 Å, and opposed in half of the Cr–Cr pairs at 4.62 Å and in half at 5.54 Å. The spins form alternating (110) layers, 4.6 Å apart.", "This is the lowest state found from nine collinear starts. The list's distances and energies, per Cr, are from rougher runs with fewer k-points, on the structure relaxed from parallel spins. With the full k-points, and relaxed only where that promised a gain, this state lies 5.7 meV per Cr below parallel spins. Relaxing this order promised next to no gain, so its structure is the one to which the parallel start relaxed. The list leaves out further states, from +0.5 up."]}}